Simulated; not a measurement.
{"formula": "YFe2P2", "space_group": "I4/mmm", "property": "electric field gradients and quadrupole couplings", "method": {"name": "r²SCAN", "program": "dft", "known_error": "In our tests on 74 crystals, none a known magnet or with a U, 83 quadrupole couplings lay typically 10% from the measured ones, but small ones can be far off, and in four salts with nearly degenerate d orbitals Fe's Mössbauer splittings were mostly 1.6 to 3 times too large."}, "notes": ["The gradients are for atoms at rest. Vzz is the tensor's principal value of largest size.", "The gradients are those of the magnetic state, whose order, uneven filling of the orbitals or slight distortion can give a site a gradient or an asymmetry that the structure's symmetry forbids. Where it makes a site's atoms differ, the largest is given.", "The remaining notes are on the crystal's structure and ground state.", "r²SCAN puts the magnetic metals Cr, Fe and Co too low in energy beside many of their compounds, so one that has been made can seem unstable, most of all where that element is among its competing phases.", "In square sheets of Fe in tetrahedra, r²SCAN gives moments that are too large, and often a gap. Real crystals with such sheets are mostly metals, with smaller moments or, as in FeSe and LiFeAs, no magnetic order.", "r²SCAN can give a metal moments that are too large, or that the real one lacks, and can choose the wrong order."], "caution": "Some of these results are doubtful; see the notes after them.", "values": {"sites": {"Y": {"Vzz_1e21_V_per_m2": -2.54, "asymmetry": 0.0}, "Fe": {"Vzz_1e21_V_per_m2": -0.75, "asymmetry": 0.0, "Vzz_axis": "along c"}, "P": {"Vzz_1e21_V_per_m2": 5.47, "asymmetry": 0.0}}}, "structure": {"cell": {"a": 3.815, "c": 9.559}, "sites": [["Y", "2a", 0, 0, 0], ["Fe", "4d", 0, 0.5, 0.25], ["P", "4e", 0, 0, 0.3658]], "relaxed_in": "r²SCAN", "starting_structure": "a calculated one, made by putting other elements into a structure from the Materials Project or the Crystallography Open Database and relaxing it with the learned potential PET-OMat"}, "ground_state": {"method": "r²SCAN", "program": "dft", "energy_above_hull_meV_per_atom": 53, "magnetic_order": "antiferromagnetic"}, "notes_on_the_results": {"notes": ["By Löwdin's projections, Fe's d orbitals hold 7.11 electrons, and dxy + dx²−y² − (dxz + dyz)/2 − dz² is −0.13, with z along the axis of Vzz. These counts move charge from anions to cations, so they compare only between sites with like neighbours, and to about 0.03 electron. A positive imbalance makes Vzz more positive, but uneven p orbitals, which aren't counted, often outweigh it.", "At Y and P, a coarser mesh of k-points may change the gradient by up to a quarter, or by 0.04 × 10²¹ V/m² where it is small."]}, "run_times": {"this_property": ["r²SCAN single point with electric field gradients, 2 runs (10 atoms, spin-polarised): 27 s (1,352 k-points) and 53 s (2,700 k-points) on 16 vCPUs (Intel Xeon).", "r²SCAN single point (10 atoms, 648 k-points, spin-polarised): 33 s on 4 vCPUs (AMD EPYC).", "Together these used 24 vCPU-minutes."]}}